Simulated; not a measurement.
{"formula": "YPt", "space_group": "Pnma", "property": "relaxed structure and ground state", "method": {"name": "RPBE", "program": "dft", "in_general": "The crystal is relaxed with density functional theory in a plane-wave PAW code, using RPBE, a GGA functional, with spin. DFT starts from a learned potential's guess (PET-MAD or PET-OMat) where that lies near the starting structure, and from the starting structure too where the guess goes far. A few collinear magnetic orders are tried wherever a moment survives, and the relaxation keeps the starting symmetry unless such an order lowers it. All this is at 0 K, for perfectly ordered crystals, without zero-point energy, spin–orbit coupling, a Hubbard U or long-range dispersion forces."}, "structure": {"cell": {"a": 7.152, "b": 4.552, "c": 5.633}, "sites": [["Y", "4c", 0.1821, 0.25, 0.1405], ["Pt", "4c", 0.0431, 0.25, 0.6536]], "relaxed_in": "RPBE", "starting_structure": "a calculated one from the Materials Project", "before_relaxation": {"space_group": "Pnma", "cell": {"a": 7.046, "b": 4.514, "c": 5.552}, "sites": [["Y", "4c", 0.182, 0.25, 0.1396], ["Pt", "4c", 0.0428, 0.25, 0.6529]]}}, "values": {"volume_Å3_per_atom": 22.92, "density_g_per_cm3": 10.29, "formation_energy_eV_per_atom": -1.258, "band_gap_eV": 0.0, "magnetic_order": "none"}, "notes_on_the_results": {"notes": ["Relaxed YPt: space group Pnma, 8 atoms in the primitive cell, 22.92 Å³ per atom, 10.29 g/cm³", "Neighbours: Y has 7 Pt at 2.92 to 3.07 Å. Pt has 7 Y at 2.92 to 3.07 Å and 2 Pt at 2.92 Å. The shortest Y–Y distance is 3.75 Å.", "Formation energy: −1.258 eV per atom, from hcp Y (space group P6_3/mmc) and fcc Pt (space group Fm-3m).", "Magnetism: no moments. No lower state came from starting with parallel or opposed spins.", "Band gap (RPBE): none, so it is a metal. The density of states at the Fermi level, averaged over about 0.1 eV, is 0.61 per eV per atom."]}, "run_times": {"this_calculation": ["RPBE single point, 10 runs (8 atoms): from 5 s (180 k-points, light settings) to 12 s (180 k-points, spin-polarised, light settings) on 4 vCPUs (AMD EPYC), summing to 80 s.", "RPBE single point, 2 runs (16 atoms, 96 k-points, spin-polarised, light settings): 11 to 16 s each on 16 vCPUs.", "RPBE relaxation (8 atoms, 224 k-points, 6 steps): 12 s on 4 vCPUs (AMD EPYC).", "RPBE single point with band energies (8 atoms, 240 k-points, bands at 220 k-points): 11 s on 4 vCPUs (AMD EPYC).", "Together these used 14 vCPU-minutes."]}}